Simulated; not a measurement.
{"formula": "PdP3O9", "space_group": "P-1", "property": "band gap and magnetic moments under pressure", "method": {"name": "r²SCAN, from cells of slightly less and more volume with the shape and atoms relaxed, at 0 K", "program": "dft", "known_error": "In our tests of r²SCAN on nine mostly stiff crystals without moments, the gap's dE/d ln V was on average 1.0 eV from the measured one and its dE/dP 7 meV per GPa, though a soft crystal's error per GPa can be many times that, and those tests say nothing of a magnet's slopes."}, "notes": ["The remaining notes are on the crystal's structure and ground state.", "r²SCAN can choose the wrong magnetic order, or give one to a crystal that really has none."], "caution": "Some of these results are doubtful; see the notes after them.", "structure": {"cell": {"a": 5.101, "b": 6.981, "c": 10.373, "alpha": 100.08, "beta": 92.05, "gamma": 91.64}, "sites": [["Pd", "1a", 0, 0, 0], ["Pd", "1g", 0, 0.5, 0.5], ["P", "2i", 0.2518, 0.3091, 0.2321], ["P", "2i", 0.4563, 0.0499, 0.8212], ["P", "2i", 0.4811, 0.33, 0.637], ["O", "2i", 0.1022, 0.2686, 0.1024], ["O", "2i", 0.1035, 0.2916, 0.3525], ["O", "2i", 0.1659, 0.0711, 0.842], ["O", "2i", 0.1902, 0.3652, 0.6297], ["O", "2i", 0.3566, 0.865, 0.0696], ["O", "2i", 0.365, 0.6779, 0.4821], ["O", "2i", 0.3872, 0.5176, 0.2419], ["O", "2i", 0.4895, 0.8672, 0.3092], ["O", "2i", 0.4984, 0.1746, 0.2295]], "relaxed_in": "r²SCAN", "starting_structure": "a guess, made by putting other elements into another crystal's structure, and relaxing or resizing it with learned potentials"}, "values": {"gap_slope_with_pressure_meV_per_GPa": 4.9, "gap_slope_with_log_volume_eV": -0.13, "least_direct_gap_slope_with_log_volume_eV": null, "log_moment_slope_with_log_volume": 0.02, "hydrostatic_bulk_modulus_GPa": 25.9}, "ground_state": {"method": "r²SCAN", "program": "dft", "energy_above_hull_meV_per_atom": 0, "band_gap_eV": 1.09, "magnetic_order": "ferromagnetic", "kind_of_order_is_decided_in_this_method": false}, "notes_on_the_results": {"notes": ["With 2% less and more volume (steps of 0.02 in ln V), and the shape and atoms relaxed, in the same magnetic order, the pressure changes by +0.54 and −0.49 GPa, which is a bulk modulus of 25.9 GPa. Each 1% of volume changes a by 0.25%, b by 0.46% and c by 0.27%, and the angles too.", "The r²SCAN gap changes by +1 meV when squeezed and by −4 meV when stretched, so dE/d ln V is −0.13 eV and dE/dP is 4.9 meV per GPa. The two sides differ, so that slope is rough.", "The least direct gap changes by −11 meV when squeezed and by +2 meV when stretched. Those make no single slope. The squeezed side alone gives a dE/d ln V of 0.57 eV and the stretched side 0.09, and neither counts as a result.", "The integral of the spin density's size, which is 0.08 μB per atom, changes by −0.03% when squeezed and by +0.04% when stretched, so d ln m/d ln V is 0.02. The net moment doesn't change.", "A slope of under 1 eV in the volume is within the method's error, so even its sign is unsure.", "The remaining notes are on the crystal's structure and ground state.", "The magnetic order is undecided, since the lowest states are too close to rank with confidence.", "Without a U, the gap in r²SCAN of a compound with moments on an open d shell can be several times too narrow."]}, "run_times": {"this_property": ["r²SCAN relaxation in a fixed cell, 11 runs (26 atoms, 120 k-points, spin-polarised): from 58 s (4 steps) to 2.6 min (7 steps) on 16 vCPUs (AMD EPYC), summing to 18 min.", "r²SCAN single point with band energies, 3 runs (26 atoms, 120 k-points, spin-polarised): from 36 s to 54 s (both of those: bands at 39 k-points) on 16 vCPUs (AMD EPYC), summing to 2.4 min.", "Together these used 5.4 vCPU-hours."]}}